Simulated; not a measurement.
{"material": "amorphous SiO₂/largely crystalline HfO₂ with an oxide layer of 75% Pr and 25% Sc", "family": "dipole layers between amorphous silica and largely crystalline hafnia", "design": {"dopant": "Pr", "codopant": "Sc", "share": 25}, "added_cations_1e14_per_cm2": {"Pr": 5.44, "Sc": 1.81}, "method": "Learned potentials made this structure. NEP89 quenched the two films, and PET-MAD relaxed them, and then, with every mass set to 25 u, melted the middle of the stack at 5000 K, held it at 3200 K for 4.5 ps, cooled it to 1400 K in 9 ps and then to 100 K, and relaxed it. r²SCAN in our DFT code at 500 eV (PAW, Γ point, dipole correction) then relaxed it for up to 12 steps, towards 0.12 eV/Å. Atoms tagged 0 stayed where the potentials put them, and those tagged 2 moved as one body. The undoped stacks' and crystalline oxides' values were calculated beforehand in our DFT code, with the same PAW files. A threshold shift is the vacuum step of a blank, which is the same stack with a layer of HfO₂, less this stack's. The learned potential is poor for open 4f shells, so it melted La in place of Pr, and only the DFT relaxation tells the two apart. There Pr is trivalent, with its 4f electrons held in the core, so their levels are left out of the gap.", "check_against_measurements": "This method missed its check: for six elements, differences between mean shifts were 0.32 V off, where 0.25 was allowed and predicting no change gives 0.44. That supports a large change's direction, and not its size. The other quantities are unchecked. No measured shift was compared for Pr. Measured with Sc alone, in other stacks: −0.05 V for a whole film of its oxide, with fixed charge taken out (Adachi et al., ECS Transactions 11(4), 157, 2007).", "limits": "There is no silicon channel, gate metal or fixed charge, and the layer was put at the interface by hand. The potentials have no explicit long-range electrostatics. PET-MAD's energies favour large dipoles more than r²SCAN's do, so it probably exaggerates differences between layers. The slab's free faces can set its gap. The melt's height is fixed by an assumed volume for each oxide, which the added thickness mostly repeats.", "note": "This is one small glass. Its step scatters from glass to glass by 0.6 to 1.2 V, depending on the layer, so only the mean of many is a prediction. A state's shares are as our DFT code divides it among the atoms, and another division would give other shares.", "caution": "Some of these results are doubtful; see the notes after them.", "zero_of_the_shifts": "The blank only adds HfO₂ to HfO₂, which should shift nothing, yet its vacuum step lies 0.26 ± 0.05 V from that of the stack with no layer, for an unknown cause. So the zero of these shifts is unsure by about that much, and those from the blank were mostly more negative than the measured ones.", "threshold_shift_of_all_cells_V": {"mean": -0.651, "standard_error": 0.072, "cells": 128, "mean_from_the_stack_with_no_layer": -0.387}, "r2SCAN": {"vacuum_step_hafnia_less_silica_eV": -0.432, "slab_gap_eV": 4.055, "highest_filled_state_shares": {"Si": 0.01, "O": 0.93, "Hf": 0.01, "Sc": 0.02, "Pr": 0.02}, "lowest_empty_state_shares": {"Si": 0.01, "O": 0.47, "Hf": 0.34, "Sc": 0.07, "Pr": 0.11}, "threshold_shift_V": -0.419, "largest_force_left_eV_per_angstrom": 0.988, "dopants": {"Pr": {"effective_coordination_number": 5.57, "oxygen_bond_angstrom": 2.411, "share_of_its_oxygens_on_Si": 0.32, "share_of_its_oxygens_on_Hf": 0.64}, "Sc": {"effective_coordination_number": 4.9, "oxygen_bond_angstrom": 2.056, "share_of_its_oxygens_on_Si": 0.3, "share_of_its_oxygens_on_Hf": 0.6}}, "Si_O_Si_bridges": 43, "oxygens_on_one_Si": 10, "O_O_bonds": 0}, "structure_from_the_learned_potentials": {"cell_angstrom": [10.5, 10.5, 29.0], "elements": "Si O Si O O O O O O Si O O O O Si Si O Si O Si O O O O Si O Si Si O O Si O O Si Si Si O O O Si O Si O O O Si Si Si Si O O O O O O O O O O O Si Si O O Si O O Si O O O O O O O Hf Hf O O Hf O O O Hf O O Hf O Hf O O Hf O Hf O O Hf Hf O O Hf O O Hf O O O O Hf Hf Hf O O O O O Hf O Hf O O O O O O O O Hf Hf O O O Hf Hf Hf O O O O O O Hf Hf O Sc O Pr O Pr O Pr Pr O O O O O Sc O Pr O O O Pr", "tags": "00010100001101010001111001111001111101100101001000011001000111011110001111212111112121212121211111221211212122221112212222211211122122121222122211111111111111111111", "positions_angstrom": [[9.522, 5.212, 6.522], [1.116, 10.161, 7.732], [8.882, 2.516, 6.515], [2.514, 9.241, 11.763], [2.77, 6.05, 5.689], [0.188, 3.074, 11.786], [8.828, 3.955, 5.738], [6.67, 3.954, 9.088], [2.35, 8.626, 5.807], [1.227, 9.735, 6.142], [9.752, 9.641, 9.955], [4.275, 7.543, 14.222], [7.623, 1.512, 6.248], [4.311, 8.341, 10.116], [9.323, 7.994, 6.461], [3.343, 4.443, 9.254], [2.025, 3.406, 5.427], [4.542, 7.228, 8.972], [2.175, 1.933, 7.477], [2.984, 2.89, 13.535], [6.125, 2.095, 10.932], [1.039, 1.792, 9.811], [2.701, 2.366, 11.974], [5.944, 7.46, 8.153], [6.15, 8.318, 6.773], [4.646, 10.486, 11.512], [8.084, 7.124, 12.026], [9.963, 8.042, 9.646], [2.914, 0.127, 9.442], [8.635, 5.38, 7.889], [1.447, 2.0, 6.02], [8.308, 2.912, 12.734], [6.819, 2.747, 14.673], [6.137, 0.577, 11.521], [9.165, 2.893, 11.332], [1.544, 2.86, 10.956], [1.71, 0.561, 5.299], [4.242, 3.144, 9.533], [8.754, 5.83, 12.8], [3.375, 7.465, 6.257], [9.518, 6.581, 5.679], [7.682, 1.72, 13.766], [7.717, 8.217, 6.354], [4.237, 5.772, 9.672], [3.365, 7.484, 7.883], [2.111, 4.739, 6.403], [1.413, 7.976, 11.973], [8.258, 4.146, 8.864], [6.875, 0.624, 7.414], [3.033, 4.495, 7.698], [9.944, 7.774, 7.967], [7.121, 10.136, 10.642], [3.828, 1.79, 14.41], [5.924, 9.937, 6.866], [8.842, 2.826, 8.113], [8.833, 7.306, 10.538], [4.935, 7.755, 5.802], [0.576, 4.932, 6.901], [10.242, 9.147, 5.773], [0.871, 7.722, 10.415], [8.469, 0.085, 9.848], [5.763, 2.688, 9.481], [5.98, 1.523, 8.406], [8.982, 3.783, 15.905], [3.545, 9.701, 10.602], [8.866, 4.146, 10.351], [6.548, 6.888, 11.63], [1.67, 0.915, 8.63], [10.326, 1.927, 6.143], [8.086, 10.448, 8.259], [2.054, 4.23, 10.206], [0.485, 8.671, 13.11], [8.412, 0.866, 19.969], [6.565, 6.292, 17.927], [1.385, 4.578, 23.696], [3.021, 1.966, 19.29], [8.39, 6.023, 22.166], [1.052, 2.971, 18.48], [6.213, 5.471, 14.126], [10.026, 7.172, 19.518], [2.864, 10.414, 18.087], [6.414, 3.749, 17.215], [6.633, 2.187, 21.69], [8.244, 4.855, 17.453], [1.378, 2.134, 23.634], [0.695, 8.609, 18.728], [3.134, 3.43, 23.272], [1.297, 6.257, 20.056], [6.635, 3.437, 23.277], [3.173, 6.343, 17.975], [4.888, 9.829, 23.693], [4.845, 5.011, 18.363], [10.132, 7.43, 21.675], [4.906, 0.05, 17.655], [1.402, 1.034, 20.117], [8.202, 8.357, 13.13], [10.149, 2.049, 19.548], [6.76, 2.281, 19.402], [6.638, 10.157, 21.88], [8.391, 9.835, 23.691], [6.641, 7.458, 19.583], [3.138, 4.901, 21.881], [4.868, 1.137, 19.801], [8.544, 10.191, 17.965], [10.134, 10.156, 21.869], [4.934, 6.393, 20.02], [3.133, 2.18, 21.685], [5.384, 8.89, 18.795], [4.888, 0.772, 22.171], [10.138, 8.684, 23.259], [1.386, 0.768, 22.158], [10.127, 2.184, 21.679], [8.088, 6.126, 15.794], [2.186, 6.697, 12.547], [3.268, 3.91, 19.08], [8.386, 2.142, 23.642], [4.888, 6.02, 22.169], [4.287, 2.032, 17.225], [3.139, 8.682, 23.263], [6.648, 7.435, 21.684], [3.141, 7.428, 21.68], [3.14, 10.153, 21.872], [4.882, 4.581, 23.701], [4.42, 4.987, 16.242], [6.874, 0.787, 17.787], [1.387, 7.387, 23.628], [9.989, 5.756, 18.126], [8.005, 4.784, 14.296], [1.09, 9.679, 16.999], [8.398, 7.391, 23.641], [6.637, 4.908, 21.887], [10.189, 0.793, 17.914], [8.386, 0.776, 22.164], [1.387, 6.015, 22.162], [5.061, 3.192, 15.691], [4.881, 2.138, 23.646], [8.265, 6.225, 20.099], [4.893, 7.388, 23.639], [8.387, 4.585, 23.698], [10.137, 4.902, 21.877], [8.362, 8.564, 19.043], [6.643, 8.685, 23.269], [10.133, 3.431, 23.268], [1.389, 9.829, 23.683], [9.482, 9.381, 14.203], [5.816, 3.881, 19.7], [0.494, 2.597, 15.966], [1.38, 4.693, 16.454], [3.246, 9.802, 14.382], [3.985, 4.167, 13.684], [4.638, 6.112, 12.398], [2.419, 6.036, 15.111], [8.9, 0.856, 14.331], [8.858, 1.507, 10.539], [1.586, 3.359, 14.142], [5.037, 9.648, 15.945], [2.037, 8.336, 15.948], [1.604, 4.994, 18.367], [9.477, 9.329, 16.337], [6.013, 7.25, 15.666], [6.645, 0.709, 13.03], [8.589, 3.26, 18.901], [1.398, 0.415, 15.462], [3.038, 8.049, 19.408]]}, "structure_after_r2SCAN": {"cell_angstrom": [10.5, 10.5, 29.0], "elements": "Si O Si O O O O O O Si O O O O Si Si O Si O Si O O O O Si O Si Si O O Si O O Si Si Si O O O Si O Si O O O Si Si Si Si O O O O O O O O O O O Si Si O O Si O O Si O O O O O O O Hf Hf O O Hf O O O Hf O O Hf O Hf O O Hf O Hf O O Hf Hf O O Hf O O Hf O O O O Hf Hf Hf O O O O O Hf O Hf O O O O O O O O Hf Hf O O O Hf Hf Hf O O O O O O Hf Hf O Sc O Pr O Pr O Pr Pr O O O O O Sc O Pr O O O Pr", "tags": "00010100001101010001111001111001111101100101001000011001000111011110001111212111112121212121211111221211212122221112212222211211122122121222122211111111111111111111", "positions_angstrom": [[9.522, 5.212, 6.522], [1.116, 10.161, 7.732], [8.882, 2.516, 6.515], [2.466, 9.234, 11.687], [2.77, 6.05, 5.689], [0.169, 3.027, 11.783], [8.828, 3.955, 5.738], [6.67, 3.954, 9.088], [2.35, 8.626, 5.807], [1.227, 9.735, 6.142], [9.798, 9.683, 9.926], [4.294, 7.607, 14.01], [7.623, 1.512, 6.248], [4.297, 8.356, 10.086], [9.323, 7.994, 6.461], [3.323, 4.431, 9.26], [2.025, 3.406, 5.427], [4.542, 7.228, 8.972], [2.175, 1.933, 7.477], [3.078, 2.812, 13.289], [6.109, 2.067, 10.918], [0.947, 1.786, 9.744], [2.66, 2.176, 11.813], [5.944, 7.46, 8.153], [6.15, 8.318, 6.773], [4.648, 10.45, 11.514], [8.039, 7.19, 11.972], [9.971, 8.074, 9.614], [2.928, 0.163, 9.434], [8.635, 5.38, 7.889], [1.447, 2.0, 6.02], [8.236, 2.976, 12.659], [6.694, 2.746, 14.562], [6.139, 0.548, 11.496], [9.147, 2.904, 11.307], [1.498, 2.808, 10.904], [1.71, 0.561, 5.299], [4.238, 3.145, 9.506], [8.713, 5.88, 12.69], [3.375, 7.465, 6.257], [9.518, 6.581, 5.679], [7.63, 1.783, 13.692], [7.717, 8.217, 6.354], [4.214, 5.772, 9.67], [3.365, 7.484, 7.883], [2.111, 4.739, 6.403], [1.385, 7.926, 11.822], [8.258, 4.146, 8.864], [6.875, 0.624, 7.414], [3.033, 4.495, 7.698], [9.944, 7.774, 7.967], [7.13, 10.114, 10.617], [3.799, 1.678, 14.236], [5.924, 9.937, 6.866], [8.842, 2.826, 8.113], [8.829, 7.404, 10.517], [4.935, 7.755, 5.802], [0.576, 4.932, 6.901], [10.242, 9.147, 5.773], [0.912, 7.682, 10.252], [8.481, 0.086, 9.841], [5.76, 2.686, 9.48], [5.98, 1.523, 8.406], [8.747, 3.723, 15.76], [3.542, 9.712, 10.582], [8.901, 4.161, 10.327], [6.519, 6.982, 11.524], [1.67, 0.915, 8.63], [10.326, 1.927, 6.143], [8.086, 10.448, 8.259], [2.012, 4.193, 10.176], [0.333, 8.586, 12.827], [8.26, 0.809, 19.552], [6.302, 6.229, 17.491], [1.223, 4.521, 23.283], [3.148, 2.171, 19.106], [8.228, 5.966, 21.753], [0.479, 3.164, 17.892], [6.14, 5.559, 14.005], [9.815, 7.195, 19.169], [2.708, 9.997, 17.556], [6.183, 3.611, 17.226], [6.471, 2.13, 21.277], [8.051, 4.878, 17.274], [1.216, 2.077, 23.22], [0.471, 8.626, 18.397], [2.972, 3.373, 22.859], [1.11, 6.257, 19.634], [6.473, 3.38, 22.864], [2.997, 6.314, 17.43], [4.726, 9.771, 23.28], [4.52, 4.927, 17.997], [9.97, 7.373, 21.262], [4.699, -0.112, 17.443], [1.345, 1.217, 19.646], [8.092, 8.389, 13.141], [10.0, 2.05, 19.121], [6.536, 2.284, 19.008], [6.476, 10.1, 21.466], [8.229, 9.778, 23.278], [6.439, 7.346, 19.168], [2.976, 4.844, 21.468], [4.731, 0.852, 19.529], [8.338, 10.206, 17.693], [9.972, 10.099, 21.456], [4.744, 6.241, 19.624], [2.971, 2.123, 21.272], [5.152, 8.741, 18.489], [4.726, 0.714, 21.758], [9.976, 8.626, 22.846], [1.224, 0.711, 21.745], [9.964, 2.127, 21.266], [8.076, 6.141, 15.614], [2.202, 6.681, 12.392], [2.773, 4.021, 18.602], [8.224, 2.085, 23.229], [4.726, 5.962, 21.756], [4.02, 1.872, 17.154], [2.977, 8.625, 22.85], [6.486, 7.378, 21.271], [2.979, 7.371, 21.267], [2.978, 10.096, 21.459], [4.72, 4.523, 23.288], [4.084, 4.542, 15.956], [6.66, 0.778, 17.464], [1.225, 7.33, 23.215], [9.767, 5.833, 17.768], [7.908, 4.83, 14.157], [0.897, 9.588, 16.646], [8.235, 7.334, 23.228], [6.475, 4.85, 21.474], [10.023, 0.751, 17.519], [8.224, 0.718, 21.751], [1.225, 5.957, 21.749], [4.939, 2.882, 15.602], [4.719, 2.08, 23.233], [8.059, 6.123, 19.663], [4.731, 7.33, 23.226], [8.225, 4.528, 23.284], [9.974, 4.844, 21.464], [8.122, 8.514, 18.686], [6.481, 8.628, 22.856], [9.971, 3.374, 22.855], [1.227, 9.771, 23.27], [9.553, 9.52, 14.051], [4.91, 3.386, 19.431], [0.274, 2.604, 15.606], [0.963, 4.826, 15.924], [3.151, 9.7, 14.208], [4.108, 4.0, 13.174], [4.631, 6.076, 12.291], [2.372, 5.983, 14.844], [8.91, 1.007, 14.238], [8.826, 1.516, 10.531], [1.744, 3.316, 13.96], [5.062, 9.723, 15.644], [1.769, 8.236, 15.535], [1.219, 5.064, 17.822], [9.161, 9.264, 16.041], [6.287, 7.609, 15.163], [6.68, 0.668, 12.994], [8.291, 3.313, 18.785], [1.005, 0.255, 15.008], [2.82, 7.939, 18.988]]}, "notes_on_the_results": {"known_limit": "Where our DFT code holds a lanthanide's 4f shell in the core, it uses pslibrary's PAW files with an added f projector. That projector was set by agreement with VASP, so a repeat in VASP isn't wholly independent. "}, "run_times": ["melt and quench of 2 cells with the learned potential PET-MAD, 64 runs (164 atoms): 2,229 to 6,141 s each on 4 vCPUs (AMD EPYC, Intel Xeon).", "r²SCAN relaxation in our DFT code, 128 runs (164 atoms): 141 to 1,591 s each on 16 vCPUs (AMD EPYC, Intel Xeon).", "HSE06 single point in our DFT code, 4 runs (164 atoms): 401 to 1,098 s each on 16 vCPUs (AMD EPYC, Intel Xeon)."]}